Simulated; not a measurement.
{"material": "amorphous Si₈₅Y₁₅ oxynitride with 63% N", "family": "silicate glasses and oxynitrides", "design": {"base": "Si", "second": "Y", "second_percent": 15, "third": null, "third_percent": 0, "fourth": null, "fourth_percent": 0, "nitrogen": 63}, "nominal_atomic_percent": {"N": 37.43, "O": 21.98, "Si": 34.5, "Y": 6.09}, "method": "One cell of this glass, which learned potentials quenched from the melt and DFT then relaxed. One cell's values scatter about the glass's. Springs kept the hot anions from pairing. So fast a quench leaves more disorder than a real glass has, and the composition may really crystallise or unmix. VASP then calculated the cells in r²SCAN+rVV10 at one k-point, without spin. A cell counts as relaxed if no force is over 0.15 eV/Å. A learned potential proposes how the ions follow a strain or a field, and directions in which it slides are pinned. That can leave one cell's modulus a fifth too high. The moduli are Voigt's averages, an upper bound. Neighbours are counted within 1.32 times the cation's usual distance to its three nearest anions, and their means are over the cations. The mean bond length averages each kind of bond's median. The formation energy is from the elements' crystals and molecules, whose runs had their own cutoff and k-meshes, with no correction. The electrons' responses are plain r²SCAN's. The spectrum is of independent electrons on a finer mesh, with the empty bands raised by HSE06's shift. Tauc's line is fitted where α is 30,000 to 200,000 per cm, and no gap is given where it ends well below the cells' lowest transitions. The index is at 633 nm, from ε∞ in a finite field, with that spectrum's dispersion.", "check_against_measurements": {"summary": "Against measurements on dense films and bulk glasses of oxides and oxynitrides, this method's mean error, and its root-mean-square error in a change, were: density 1% low and 5% (45 cases); Young's modulus 18% low and 21% (29 cases); index 1% high and 3% (34 cases); dielectric constant κ 3% low and 37% (76 cases); Tauc gap 13% low and 23% (31 cases, and 1 with no value). Over amorphous materials of all sorts, they were 1% high and 2% for 50 bond lengths, and 1% high and 13% for 53 coordination numbers. No formation energy or thermal conductivity was compared.", "properties": {"density": {"bar": "met", "least_change_taken_as_resolved": "12%"}, "Young's modulus": {"bar": "missed, with an error in a change of 21% (23% among films), against a bar of 11% and 64% for predicting no change", "least_change_taken_as_resolved": "26%"}, "refractive index": {"bar": "missed, with an error in a change of 4.1% among films, against a bar of 3.5% and 19% for predicting no change", "least_change_taken_as_resolved": "7%"}, "dielectric constant κ": {"bar": "missed, with an error in a change of 37% (45% among films), against a bar of 15% and 90% for predicting no change", "least_change_taken_as_resolved": "45%"}, "Tauc gap": {"bar": "missed, with an error in a change of 23%, against a bar of 9% and 39% for predicting no change", "least_change_taken_as_resolved": "26%"}, "mean bond length": {"bar": "missed, with an error in a change of 2.7% among films, against a bar of 2% and 22% for predicting no change", "least_change_taken_as_resolved": "4%"}, "mean coordination number": {"bar": "missed, with an error in a change of 13% (15% among films), against a bar of 10% and 69% for predicting no change", "least_change_taken_as_resolved": "17%"}}}, "atoms_in_the_cell": {"N": 37, "O": 23, "Si": 34, "Y": 7}, "density_g_per_cm3": 3.216, "youngs_modulus_gpa": 157.362, "mean_coordination": 4.341, "mean_bond_length_angstrom": 1.861, "formation_energy_ev_per_atom": -1.905, "static_dielectric_constant": 8.225, "refractive_index": 1.887, "tauc_gap_ev": 4.623, "bulk_modulus_gpa": 108.313, "shear_modulus_gpa": 62.551, "electronic_dielectric_constant": 3.468, "hse06_gap_between_levels_at_gamma_ev": 3.602, "failures": [], "structure_from_the_learned_potential": {"cubic_cell_side_angstrom": 10.849, "positions_angstrom": {"N": [[1.92, 6.284, 4.96], [1.567, 6.153, 0.405], [6.112, 0.281, 4.678], [5.16, 10.001, 2.728], [9.738, 1.315, 5.338], [7.361, 4.181, 6.865], [3.637, 0.031, 0.554], [0.952, 1.624, 3.46], [0.766, 10.164, 5.325], [3.721, 1.523, 3.052], [10.26, 0.335, 8.025], [5.153, 5.404, 5.284], [5.472, 2.41, 6.454], [2.145, 1.517, 5.639], [2.208, 3.959, 9.662], [0.467, 5.783, 8.483], [0.632, 5.407, 3.042], [2.992, 8.521, 1.14], [10.234, 5.139, 5.853], [4.728, 6.45, 0.546], [5.498, 10.318, 7.24], [0.988, 9.769, 9.938], [5.763, 8.375, 5.164], [8.945, 9.582, 6.171], [7.669, 2.907, 0.603], [9.894, 1.32, 1.43], [0.235, 8.479, 7.458], [10.681, 3.89, 0.676], [6.239, 2.186, 9.058], [7.718, 6.511, 5.271], [1.948, 2.173, 1.069], [9.572, 6.323, 1.332], [3.445, 5.928, 2.55], [7.668, 1.155, 6.955], [10.337, 7.682, 4.613], [8.804, 6.592, 7.673], [6.232, 6.856, 2.968]], "O": [[2.969, 6.633, 8.935], [2.707, 3.782, 4.053], [7.816, 9.54, 3.447], [6.35, 1.767, 2.633], [5.539, 7.524, 9.0], [7.619, 0.314, 10.331], [9.781, 7.832, 9.751], [5.762, 4.341, 2.122], [3.704, 9.312, 9.404], [3.948, 8.06, 7.098], [8.902, 2.399, 9.205], [10.677, 3.117, 7.582], [8.863, 3.256, 2.896], [1.928, 4.272, 6.837], [3.512, 9.943, 5.365], [1.065, 10.476, 1.49], [2.127, 10.577, 7.627], [4.553, 4.461, 7.581], [8.824, 8.77, 1.075], [0.578, 1.87, 9.783], [7.403, 6.942, 10.671], [4.834, 2.384, 0.685], [5.675, 8.979, 0.32]], "Si": [[5.149, 5.853, 2.148], [9.309, 2.995, 1.374], [0.366, 4.599, 7.166], [7.581, 1.941, 10.051], [4.691, 9.236, 6.209], [3.518, 1.602, 1.295], [8.939, 7.372, 0.237], [6.189, 2.959, 1.471], [0.252, 6.183, 4.648], [6.152, 6.602, 4.637], [9.137, 0.344, 6.62], [2.23, 10.673, 6.006], [1.182, 3.112, 10.708], [3.947, 7.923, 8.741], [6.118, 0.791, 6.294], [0.729, 9.935, 8.301], [0.159, 5.482, 1.394], [6.975, 2.613, 7.57], [10.256, 7.151, 8.308], [8.552, 5.496, 6.381], [0.445, 0.973, 4.939], [2.472, 2.199, 4.043], [2.119, 9.837, 0.319], [6.298, 9.506, 3.935], [1.778, 5.604, 9.614], [5.881, 7.402, 10.623], [3.04, 6.789, 1.108], [0.708, 1.196, 1.86], [5.661, 4.204, 6.362], [2.269, 5.313, 3.611], [10.492, 8.874, 5.794], [4.414, 9.49, 1.308], [10.334, 1.944, 8.605], [5.196, 0.776, 3.329]], "Y": [[3.17, 2.861, 7.794], [9.753, 10.347, 0.011], [7.48, 8.157, 6.928], [3.3, 5.984, 6.512], [8.464, 1.243, 3.516], [8.624, 7.484, 3.135], [5.472, 10.777, 9.55]]}}, "structure_relaxed_by_dft": {"cubic_cell_side_angstrom": 10.835, "positions_angstrom": {"N": [[1.931, 6.261, 4.975], [1.56, 6.134, 0.395], [6.098, 0.262, 4.662], [5.169, 9.991, 2.696], [9.728, 1.304, 5.365], [7.38, 4.157, 6.82], [3.603, 0.032, 0.554], [0.948, 1.658, 3.483], [0.754, 10.157, 5.334], [3.707, 1.507, 3.052], [10.221, 0.318, 8.055], [5.16, 5.385, 5.248], [5.484, 2.399, 6.412], [2.17, 1.508, 5.639], [2.19, 3.923, 9.66], [0.488, 5.759, 8.449], [0.652, 5.421, 3.035], [2.972, 8.512, 1.141], [10.247, 5.114, 5.842], [4.718, 6.457, 0.535], [5.507, 10.279, 7.216], [0.983, 9.763, 9.951], [5.756, 8.348, 5.136], [8.923, 9.537, 6.188], [7.641, 2.922, 0.588], [9.852, 1.348, 1.475], [0.255, 8.466, 7.458], [10.641, 3.903, 0.685], [6.183, 2.182, 9.018], [7.726, 6.498, 5.255], [1.925, 2.167, 1.077], [9.559, 6.332, 1.34], [3.446, 5.923, 2.538], [7.653, 1.134, 6.931], [10.344, 7.671, 4.611], [8.81, 6.584, 7.65], [6.234, 6.877, 2.947]], "O": [[2.99, 6.6, 8.925], [2.727, 3.782, 4.052], [7.831, 9.545, 3.442], [6.333, 1.795, 2.65], [5.552, 7.514, 8.959], [7.604, 0.332, 10.297], [9.797, 7.807, 9.738], [5.758, 4.356, 2.132], [3.707, 9.299, 9.357], [3.951, 8.023, 7.064], [8.805, 2.431, 9.097], [10.686, 3.091, 7.577], [8.804, 3.295, 2.906], [1.969, 4.221, 6.842], [3.503, 9.917, 5.355], [1.02, 10.471, 1.532], [2.116, 10.582, 7.63], [4.599, 4.449, 7.567], [8.811, 8.786, 1.05], [0.455, 1.867, 9.843], [7.405, 6.952, 10.64], [4.822, 2.374, 0.697], [5.667, 8.974, 0.292]], "Si": [[5.144, 5.869, 2.138], [9.269, 3.017, 1.385], [0.401, 4.565, 7.146], [7.522, 1.961, 10.022], [4.689, 9.206, 6.179], [3.496, 1.597, 1.303], [8.939, 7.375, 0.23], [6.173, 2.973, 1.474], [0.267, 6.168, 4.646], [6.162, 6.588, 4.615], [9.12, 0.313, 6.631], [2.226, 10.654, 6.005], [1.147, 3.107, 10.711], [3.948, 7.904, 8.707], [6.112, 0.776, 6.274], [0.728, 9.92, 8.313], [0.157, 5.487, 1.396], [7.008, 2.603, 7.557], [10.263, 7.135, 8.288], [8.565, 5.482, 6.362], [0.45, 0.989, 4.957], [2.482, 2.199, 4.054], [2.08, 9.831, 0.367], [6.299, 9.472, 3.9], [1.782, 5.576, 9.598], [5.88, 7.394, 10.59], [3.025, 6.782, 1.103], [0.679, 1.217, 1.892], [5.683, 4.185, 6.319], [2.284, 5.312, 3.612], [10.481, 8.854, 5.803], [4.404, 9.474, 1.291], [10.28, 1.941, 8.597], [5.19, 0.77, 3.321]], "Y": [[3.252, 2.832, 7.822], [9.738, 10.38, 0.012], [7.44, 8.135, 6.95], [3.317, 5.947, 6.513], [8.431, 1.286, 3.567], [8.643, 7.508, 3.127], [5.441, 10.766, 9.513]]}}, "run_times": ["melt and quench on the learned potential PET-MAD-S 1.6 (with VASP's single points, to correct its pressure), 6 runs (101 atoms): 4,649 to 5,017 s each on 4 vCPUs (Intel Xeon).", "r²SCAN+rVV10 relaxation in VASP, 6 runs (101 atoms): 337 to 1,490 s each on 16 vCPUs (AMD EPYC, Intel Xeon).", "r²SCAN response to a field in VASP, 4 runs (101 atoms): 1,224 to 1,727 s each on 16 vCPUs (AMD EPYC).", "r²SCAN+rVV10 force constants in VASP, 4 runs (101 atoms): 470 to 532 s each on 16 vCPUs (AMD EPYC).", "r²SCAN+rVV10 elastic constants in VASP, 6 runs (101 atoms): 651 to 1,500 s each on 16 vCPUs (AMD EPYC, Intel Xeon).", "HSE06 levels in VASP, 4 runs (101 atoms): 130 to 212 s each on 16 vCPUs (AMD EPYC, Intel Xeon).", "r²SCAN optical spectrum in VASP, 4 runs (101 atoms): 468 to 763 s each on 16 vCPUs (AMD EPYC)."]}